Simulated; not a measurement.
{"formula": "Sc6SnS4", "space_group": "Cmcm", "property": "electric field gradients and quadrupole couplings", "method": {"name": "r²SCAN", "program": "dft", "known_error": "In our tests on 74 crystals, 83 quadrupole couplings of various elements lay typically 10% from the measured ones, and within 25% four times in five, though small ones can be far off."}, "notes": ["The gradients are for atoms at rest. Vzz is the tensor's principal value of largest size. A coupling is the size of eQVzz/h, for the isotope's tabulated quadrupole moment Q (Stone, IAEA, INDC(NDS)-0833, 2021). A site's number counts its element's sites in the structure's order.", "Spin–orbit coupling is left out, which can move the gradients at and beside Sn. In our tests it moved some heavy elements' by next to nothing, and Bi's in Bi₂Se₃ by over half."], "caution": "Some of these results are doubtful; see the notes after them.", "structure": {"cell": {"a": 3.71, "b": 12.295, "c": 18.757}, "sites": [["Sc", "4a", 0, 0, 0], ["Sc", "4c", 0, 0.1463, 0.25], ["Sc", "8f", 0, 0.2729, 0.5842], ["Sc", "8f", 0, 0.4594, 0.1595], ["Sn", "4c", 0, 0.8299, 0.25], ["S", "8f", 0, 0.0916, 0.1219], ["S", "8f", 0, 0.3618, 0.0409]], "relaxed_in": "r²SCAN", "starting_structure": "a calculated one from the Alexandria database"}, "values": {"sites": {"Sc1": {"Vzz_1e21_V_per_m2": -1.96, "asymmetry": 0.05, "Vzz_axis": "towards a neighbouring S", "isotope": "45Sc", "quadrupole_coupling_size_MHz": 10.4, "highest_NQR_line_MHz": 2.23}, "Sc2": {"Vzz_1e21_V_per_m2": 1.77, "asymmetry": 0.34, "Vzz_axis": "along b", "isotope": "45Sc", "quadrupole_coupling_size_MHz": 9.4, "highest_NQR_line_MHz": 1.99}, "Sc3": {"Vzz_1e21_V_per_m2": 0.64, "asymmetry": 0.7, "Vzz_axis": "towards a neighbouring S", "isotope": "45Sc", "quadrupole_coupling_size_MHz": 3.39, "highest_NQR_line_MHz": 0.687}, "Sc4": {"Vzz_1e21_V_per_m2": -1.59, "asymmetry": 0.04, "Vzz_axis": "at 19° to its shortest bond (to S)", "isotope": "45Sc", "quadrupole_coupling_size_MHz": 8.46, "highest_NQR_line_MHz": 1.81}, "Sn": {"Vzz_1e21_V_per_m2": -5.94, "asymmetry": 0.84}, "S1": {"Vzz_1e21_V_per_m2": -1.31, "asymmetry": 0.42, "isotope": "33S", "quadrupole_coupling_size_MHz": 2.21, "highest_NQR_line_MHz": 1.14}, "S2": {"Vzz_1e21_V_per_m2": -1.0, "asymmetry": 0.27, "isotope": "33S", "quadrupole_coupling_size_MHz": 1.68, "highest_NQR_line_MHz": 0.85}}}, "ground_state": {"method": "r²SCAN", "program": "dft", "energy_above_hull_meV_per_atom": 12, "magnetic_order": "none"}, "notes_on_the_results": {"notes": ["At Sn, S1 and S2, a coarser mesh of k-points may change the gradient by up to a quarter, or by 0.04 × 10²¹ V/m² where it is small.", "Where the asymmetry is near 1, Vzz's sign and axis say little."]}, "run_times": {"this_property": ["r²SCAN single point with electric field gradients, 2 runs (22 atoms): 23 s (216 k-points) and 37 s (432 k-points) on 16 vCPUs (AMD EPYC)."]}}